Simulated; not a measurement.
{"formula": "CrI2", "space_group": "Cmc2_1", "property": "orbital make-up of the electronic states", "method": {"name": "r²SCAN+U+rVV10 (U = 1 eV on Cr), with Löwdin's projections of the states", "program": "our DFT code", "known_error": "In our tests on eleven compounds of Cr to Ni, VASP's U, which acts on other orbitals than our DFT code's, gave the d states 1 to 9 points more of the valence edge, in one made the lowest empty state another band's, and moved the d states' centre up by up to 0.4 eV and the anion's p down by up to 0.6 in the five where those were compared, while another choice of orbitals often changes a share by 10 to 60% of itself."}, "notes": ["Our DFT code projects the states on free atoms' orbitals, made orthogonal by Löwdin's method, and our own script averages over energy, so counts and shares are approximate.", "A shell's centre is the mean energy of the middle 80% of its filled states, over all its element's atoms, and its marks are the means around their 10% and 90% points. Its count includes its share of the bonds, so a formally empty shell has one too.", "Energies are from the valence-band top, and states are counted down to −17 eV. A shell may have gaps between its marks, so its centre is a mean and needn't be a level. Weight in a distant band can pull a mark far out, and the centre too.", "The U lowers the filled states of the shell that it acts on and raises the empty ones, so these figures depend on its size.", "The shares of the highest filled and the lowest empty state are means over any states that are degenerate with them. Those within 0.3 eV can differ, since a flatter band nearby can outweigh that state.", "The rest of the states lies in shells that aren't named, such as most elements' outer s, or in no orbital, as between the atoms. Most metals' empty p shells aren't projected on, so their neighbours' counts and shares take in part of that weight.", "These states are calculated without spin–orbit coupling, which would split I 5p.", "The remaining notes are on the crystal's structure and ground state.", "In our tests on five chlorides and bromides, the gap in r²SCAN with a U was up to 1.5 eV too narrow.", "r²SCAN+U+rVV10 can choose the wrong magnetic order, or give one to a crystal that really has none."], "caution": "The crystal's structure or ground state is in some doubt; see the notes after the results.", "values": {"filled_shells": {"Cr 3d": {"electrons_per_atom": 4.7, "centre_eV": -1.81, "lower_mark_eV": -3.5, "upper_mark_eV": -0.4}, "I 5p": {"electrons_per_atom": 5.4, "centre_eV": -2.67, "lower_mark_eV": -4.2, "upper_mark_eV": -1.1}}, "shares_within_0.3_eV_of_the_valence_band_top_percent": {"Cr 3d": 55, "I 5p": 41, "the rest": 4}, "shares_within_0.3_eV_of_the_conduction_band_bottom_percent": {"Cr 3d": 60, "I 5p": 35, "the rest": 5}, "shares_of_the_highest_filled_state_percent": {"Cr 3d": 50, "I 5p": 45, "the rest": 5}, "shares_of_the_lowest_empty_state_percent": {"Cr 3d": 63, "I 5p": 32, "the rest": 5}}, "structure": {"cell": {"a": 3.945, "b": 7.559, "c": 13.557}, "sites": [["Cr", "4a", 0, 0.1632, 0], ["I", "4a", 0, 0.2065, 0.378], ["I", "4a", 0, 0.4679, 0.6219]], "relaxed_in": "r²SCAN+U+rVV10 (U = 1 eV on Cr)", "starting_structure": "a calculated one from the Materials Project"}, "ground_state": {"method": "r²SCAN+U+rVV10", "program": "our DFT code", "energy_above_hull_meV_per_atom": 0, "magnetic_order": "antiferromagnetic"}, "notes_on_the_results": {"notes": ["The remaining notes are on the crystal's structure and ground state.", "The crystal's relaxation moved far from the starting structure.", "The lowest calculated mixture of competing phases rests on the fitted energy of Cr, with which that metal's compounds are usually off by 0.1 eV for each of its atoms, and seldom by over 0.3. Alloys and other metal-rich compounds of Cr are left out in r²SCAN+U+rVV10, and one of them might lower the mixture.", "The electrons with a U may settle in several states, and this is the lowest that a search found in this cell."]}, "run_times": {"this_property": ["Our DFT code, r²SCAN+U+rVV10 single point with density of states (12 atoms, 84 k-points, 448-point k-mesh for the density of states, spin-polarised): 81 s on 16 vCPUs (AMD EPYC)."]}}